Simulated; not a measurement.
{"formula": "K3LiAs2O7", "space_group": "C222_1", "property": "relaxed structure and formation energy", "method": {"name": "r²SCAN", "program": "dft", "known_error": "On oxides and halides in our tests, it missed measured formation enthalpies by 0.07 eV per atom and volumes by 1% on average. Its competing phases and elements may have used any of our builds. Put on one zero, their energies agreed within 0.13 meV per atom in nine of ten, but about one magnetic run in fifty ended in another state."}, "notes": ["A learned potential took the relaxation's first steps, and DFT finished it. No distortion of lower symmetry was looked for, except any that an order of spins or orbitals brings, so the crystal may be unstable against one.", "The hull is built from a list of measured and predicted phases of these elements, in the same method. Most of those were relaxed by a learned potential and then loosely by DFT, which in a few left the potential's cell as it was.", "A label such as K1 counts that element's sites, in the structure's order.", "The formation energy is relative to bcc K, bcc Li, black As (not its usual form) and O₂ molecules.", "Our list of phases has no other structure of this formula, so none was compared.", "The gap in r²SCAN is typically 20 to 30% too narrow, by our tests."], "values": {"formation_energy_eV_per_atom": -1.877, "energy_above_hull_meV_per_atom": 0, "cohesive_energy_eV_per_atom": 4.17, "band_gap_eV": 4.59, "gap_is_direct": false, "least_direct_gap_eV": 4.62, "density_g_per_cm3": 3.15, "volume_Å3_per_atom": 15.68, "magnetic_order": "none", "dimensions_of_bonding": 3, "is_polar": false, "nearest_neighbours_Å": {"As–O": 1.67, "Li–O": 1.98, "K–O": 2.66}, "neighbours": {"K1": "8 O (6 at 2.75 to 2.93 and 2 at 3.34 Å)", "K2": "7 O at 2.66 to 3.16 Å [1 more O at 3.53 Å]", "Li": "4 O (2 at 1.98 and 2 at 1.99 Å) [LiO₄ tetrahedron, angles 100 to 119°]", "As": "4 O (2 at 1.67, 1 at 1.68 and 1 at 1.78 Å) [AsO₄ tetrahedron, angles 102 to 115°]", "O1": "2 As at 1.78 Å (127° apart) and 2 K at 3.16 Å", "O2": "1 As at 1.67 Å and 4 K (3 at 2.66 to 2.81 and 1 at 3.34 Å)", "O3 and O4": "1 As at 1.67 to 1.68 Å, 1 Li at 1.98 to 1.99 Å and 3 K at 2.75 to 2.93 Å"}, "shortest_distances_of_other_pairs_Å": {"K–Li": 3.2, "K–As": 3.37, "K–K": 3.69}, "lowest_mixture_of_other_formulas": [{"formula": "K5As3O10", "space_group": "P2_12_12_1", "share_of_atoms": 0.462, "formation_energy_eV_per_atom": -1.796, "structure_is_from": "the Materials Project"}, {"formula": "K4As2O7", "space_group": "C2/c", "share_of_atoms": 0.333, "formation_energy_eV_per_atom": -1.829, "structure_is_by_analogy": true}, {"formula": "Li3AsO4", "space_group": "Pmn2_1", "share_of_atoms": 0.205, "formation_energy_eV_per_atom": -2.087, "structure_is_from": "the Materials Project"}], "energy_above_that_mixture_meV_per_atom": -10}, "structure": {"cell": {"a": 6.222, "b": 9.617, "c": 13.626}, "sites": [["K", "4a", 0.1428, 0, 0], ["K", "8c", 0.1247, 0.3407, 0.1246], ["Li", "4b", 0, 0.984, 0.25], ["As", "8c", 0.1401, 0.3114, 0.8479], ["O", "4b", 0, 0.6057, 0.25], ["O", "8c", 0.0276, 0.3191, 0.557], ["O", "8c", 0.1395, 0.0891, 0.3581], ["O", "8c", 0.2001, 0.1486, 0.814]], "relaxed_in": "r²SCAN", "before_relaxation": {"source": "a guess, made by putting other elements into another crystal's structure, and relaxing or resizing it with learned potentials", "space_group": "C222_1", "cell": {"a": 6.214, "b": 9.603, "c": 13.639}, "sites": [["K", "4a", 0.1418, 0, 0], ["K", "8c", 0.124, 0.3401, 0.1243], ["Li", "4b", 0, 0.982, 0.25], ["As", "8c", 0.1404, 0.3129, 0.8475], ["O", "4b", 0, 0.6029, 0.25], ["O", "8c", 0.0283, 0.319, 0.5575], ["O", "8c", 0.1389, 0.0873, 0.3581], ["O", "8c", 0.2012, 0.1502, 0.8127]]}}, "notes_on_the_results": {"notes": ["Through its 4 O, Li shares corners with 4 As. Through its 4 O, As shares corners with 2 Li and 1 As (As–O–As 127°). That count leaves out K.", "The relaxed crystal is itself among the listed phases, one built by analogy with a form of K₃LiP₂O₇.", "No moments survive from a start with parallel spins.", "The band gap is indirect, from a point near k = (0.35, 0, 0) to Γ. The least direct gap lies at Γ. Here k is in the reciprocal axes of the conventional cell."]}, "run_times": {"relaxation_and_ground_state": ["The learned potential PET-MAD, first guess at the structure, which DFT may not use (26 atoms): 9 s on 4 vCPUs (AMD EPYC).", "r²SCAN single point (26 atoms, 24 k-points, spin-polarised): 63 s on 4 vCPUs (Intel Xeon).", "r²SCAN single point (26 atoms, 96 k-points): 21 s on 16 vCPUs (Intel Xeon).", "r²SCAN relaxation (26 atoms, 24 k-points, 5 steps): 7 s on 16 vCPUs (AMD EPYC).", "r²SCAN single point with band energies (26 atoms, 24 k-points, bands at 67 k-points): 22 s on 16 vCPUs (Intel Xeon).", "r²SCAN single point with band energies (26 atoms, 24 k-points, bands at 13 k-points): 50 s on 4 vCPUs (Intel Xeon).", "Together these used 21 vCPU-minutes."]}}